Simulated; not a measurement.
{"formula": "Mg7In2", "space_group": "P-31m", "property": "optical response and colour of a metal", "method": {"name": "r²SCAN", "program": "dft", "known_error": "In our tests on 21 metals, its reflectance near 633 nm missed the measured one by 4 percentage points in the median, but by 19 to 28 in copper, TiN and AuAl₂, and in an earlier test by 38 in VN."}, "notes": ["The spectrum is that of independent particles, without local fields or spin–orbit coupling. The free electrons' damping isn't calculated, but taken as 0.1 eV. The transitions between bands are smeared by 0.1 eV, and their lifetimes, which would smooth peaks and dips, are left out.", "A reflectance is a flat surface's at normal incidence, and the colour is that of its mirror reflection in daylight. They and ε are means over polarisations. The film is free-standing and has that mean ε, and the sunlight is AM1.5G. The sphere is far smaller than the wavelength, and a value for a range is a mean over photon energy.", "The lowest plasmon is taken as the first energy at which ε₁ rises through zero with an ε₂ under 2, or under 5 if that zero is sharp. The strongest peak of energy loss can lie far higher. Over 8 eV ε₁ often grazes zero, so the plasmon can be many eV wide, and another zero could have counted. Its energy hasn't been tested against measurement."], "values": {"unscreened_plasma_energy_of_free_electrons_eV": 6.66, "least_unscreened_plasma_energy_over_polarisations_eV": 6.2, "polarisation_of_plasmon_and_onset": "none, as they are those of the mean ε", "lowest_plasmon_eV": 11.17, "interband_onset_eV": null, "reflectance_percent": {"450 nm": 90, "550 nm": 89, "633 nm": 88, "650 nm": 88}, "permittivity_at_633_nm": {"ε1": -34, "ε2": 14}, "interband_ε2": {"0.5 eV": 178, "0.75 eV": 84, "1 eV": 49, "1.25 eV": 36, "1.5 eV": 27, "2 eV": 13, "3 eV": 3.0, "5 eV": 0.74}, "plasmonic_quality_−ε1/ε2_at_633_nm": 2.4, "colour_CIELAB": {"L*": 96, "a*": 0, "b*": -1, "C*": 1}, "sunlight_absorbed_by_an_opaque_piece_percent": 11, "daylight_through_a_10_nm_film_percent": 19, "width_of_hyperbolic_range_eV": 0.0, "absorption_of_a_small_sphere_in_water_um2_per_um3": {"400 to 700 nm": 4.6, "700 to 1350 nm": 1.3}, "mean_interband_ε2_from_800_to_2500_nm": 64}, "structure": {"cell": {"a": 5.597, "c": 7.577}, "sites": [["Mg", "1a", 0, 0, 0], ["Mg", "6k", 0.3346, 0, 0.3317], ["In", "2c", "1/3", "2/3", 0]], "relaxed_in": "r²SCAN", "starting_structure": "a calculated one from the Alexandria database"}, "ground_state": {"method": "r²SCAN", "program": "dft", "energy_above_hull_meV_per_atom": 49, "magnetic_order": "none"}, "notes_on_the_results": {"notes": ["The free electrons' plasma energy is 6.66 eV (6.9 across c and 6.2 along c). With the transitions between bands, the lowest plasmon lies at 11.17 eV, where the mean ε₁ rises through zero and ε₂, with the free electrons' part, is 0.07.", "The mean ε₂ of the transitions between bands is already over 1 at 0.3 eV, the lowest energy that is looked at, so no onset is given. But it falls under 1 higher up. Counting only energies below 5 eV, it stays there longest from 4.46 eV, and that stretch lasts up to 19 eV, as far as is looked. A clear window, in which it stays under 1 just above the plasmon, is looked for only where the plasmon lies under 5 eV.", "At 633 nm, depending on the polarisation, it reflects 89% across c and 86% along c, a contrast of 3 points.", "The absorption of a small sphere of it in water has no strong, clear peak between 0.5 and 5 eV, but rises to 250 μm² per μm³ by 5 eV. The sphere's plasmon needs ε₁ near −3.5 and a small ε₂."]}, "run_times": {"this_property": ["r²SCAN single point with independent-particle optics (9 atoms, 294 k-points, 147-point k-mesh for the optics, 108 bands, k·p interpolation between the k-points): 77 s on 4 vCPUs (AMD EPYC)."]}}